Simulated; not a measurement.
{"material": "amorphous SiO₂/largely crystalline HfO₂ with an oxide layer of 75% W and 25% Yb", "family": "dipole layers between amorphous silica and largely crystalline hafnia", "design": {"dopant": "W", "codopant": "Yb", "share": 25}, "added_cations_1e14_per_cm2": {"W": 5.44, "Yb": 1.81}, "method": "Learned potentials made this structure. NEP89 quenched the two films, and PET-MAD relaxed them, and then, with every mass set to 25 u, melted the middle of the stack at 5000 K, held it at 3200 K for 4.5 ps, cooled it to 1400 K in 9 ps and then to 100 K, and relaxed it. r²SCAN in VASP at 420 eV (PAW, Γ point, dipole correction) then relaxed it for up to 12 steps, towards 0.12 eV/Å. Atoms tagged 0 stayed where the potentials put them, and those tagged 2 moved as one body. A threshold shift is the vacuum step of a blank, which is the same stack with a layer of HfO₂, less this stack's. The learned potential is poor for open 4f shells, so it melted Lu in place of Yb, and only the DFT relaxation tells the two apart. There Yb is trivalent, with its 4f electrons held in the core, so their levels are left out of the gap. Our DFT code has no PAW file of Eu, Gd or Yb with 4f in the core, so VASP calculated these cells. The undoped ones are our DFT code's.", "check_against_measurements": "This method missed its check: for six elements, differences between mean shifts were 0.32 V off, where 0.25 was allowed and predicting no change gives 0.44. That supports a large change's direction, and not its size. The other quantities are unchecked. No measured shift was compared for W. No measured shift was compared for Yb.", "limits": "There is no silicon channel, gate metal or fixed charge, and the layer was put at the interface by hand. The potentials have no explicit long-range electrostatics. PET-MAD's energies favour large dipoles more than r²SCAN's do, so it probably exaggerates differences between layers. The slab's free faces can set its gap. The melt's height is fixed by an assumed volume for each oxide, which the added thickness mostly repeats.", "note": "This is one small glass. Its step scatters from glass to glass by 0.6 to 1.2 V, depending on the layer, so only the mean of many is a prediction. A state's shares are of its weight inside VASP's PAW spheres, and another division would give other shares.", "zero_of_the_shifts": "The blank only adds HfO₂ to HfO₂, which should shift nothing, yet its vacuum step lies 0.26 ± 0.05 V from that of the stack with no layer, for an unknown cause. So the zero of these shifts is unsure by about that much, and those from the blank were mostly more negative than the measured ones. This layer's mean shift is negative from the blank and positive from the stack with no layer, so the calculation doesn't show which way it moves a threshold.", "threshold_shift_of_all_cells_V": {"mean": -0.183, "standard_error": 0.09, "cells": 126, "mean_from_the_stack_with_no_layer": 0.083}, "r2SCAN": {"vacuum_step_hafnia_less_silica_eV": -1.438, "slab_gap_eV": 2.639, "highest_filled_state_shares": {"O": 0.95, "Si": 0.0, "Hf": 0.05, "W": 0.0, "Yb": 0.0}, "lowest_empty_state_shares": {"O": 0.22, "Si": 0.0, "Hf": 0.02, "W": 0.75, "Yb": 0.0}, "threshold_shift_V": 0.47, "largest_force_left_eV_per_angstrom": 0.312, "dopants": {"W": {"effective_coordination_number": 4.54, "oxygen_bond_angstrom": 1.848, "share_of_its_oxygens_on_Si": 0.12, "share_of_its_oxygens_on_Hf": 0.42}, "Yb": {"effective_coordination_number": 5.88, "oxygen_bond_angstrom": 2.216, "share_of_its_oxygens_on_Si": 0.15, "share_of_its_oxygens_on_Hf": 0.46}}, "Si_O_Si_bridges": 46, "oxygens_on_one_Si": 4, "O_O_bonds": 0}, "structure_from_the_learned_potentials": {"cell_angstrom": [10.5, 10.5, 31.0], "elements": "O O O Si O O Si O O Si Si Si O O Si Si O Si O Si O Si Si Si O O Si O Si O O O Si Si O O Si O O Si O O Si O O O O O O O O O O Si O Si Si O O Si O O O O O O O O Si O O O O Hf Hf O O O O O O O O Hf Hf O O Hf O O O Hf O O O O Hf Hf O O O O Hf O Hf O O O Hf O Hf Hf O O O O O Hf Hf Hf O O O Hf Hf O O Hf O Hf O O O Hf O Hf O O O O Hf O Hf O O O O W O O W W O O Yb O O W O O O W O W O O O O O O O O Yb", "tags": "01101111001111000100001000001101110101111011110100001100111001111000101021211221222121121211111111222211122221221211122112212211122222112112221111111111111111111111111111111", "positions_angstrom": [[9.99, 1.163, 5.645], [6.62, 1.27, 11.189], [4.352, 8.298, 13.156], [6.334, 0.602, 7.435], [10.119, 8.214, 9.593], [6.731, 0.682, 17.37], [9.643, 4.185, 14.03], [0.33, 9.1, 11.752], [8.33, 4.993, 8.137], [7.31, 4.896, 9.402], [10.458, 1.699, 9.563], [4.093, 8.426, 10.008], [8.26, 9.618, 10.956], [0.433, 2.849, 10.582], [10.016, 8.405, 8.025], [2.273, 7.023, 7.255], [2.165, 5.665, 6.357], [7.52, 6.311, 11.318], [5.89, 4.426, 8.721], [10.462, 2.546, 6.434], [2.137, 4.033, 8.426], [7.879, 7.685, 6.212], [3.725, 4.128, 12.064], [8.198, 4.75, 6.521], [9.816, 9.944, 7.525], [5.176, 10.099, 6.883], [4.969, 8.501, 7.105], [7.59, 0.715, 6.416], [5.872, 1.731, 12.583], [7.037, 6.515, 9.786], [8.616, 7.689, 7.649], [4.834, 2.981, 12.294], [0.847, 4.029, 11.567], [9.475, 8.538, 11.039], [2.608, 6.528, 8.78], [7.766, 4.637, 10.967], [9.007, 10.452, 6.2], [2.186, 3.664, 12.45], [3.658, 4.494, 10.471], [7.645, 0.452, 10.24], [2.605, 10.202, 12.149], [3.49, 7.952, 6.66], [4.746, 6.887, 12.399], [1.86, 9.602, 16.235], [8.904, 1.413, 9.898], [4.939, 0.48, 13.111], [8.546, 9.016, 5.448], [10.083, 4.378, 12.516], [6.987, 0.029, 8.8], [0.841, 7.789, 7.304], [8.214, 6.169, 5.678], [1.482, 3.083, 6.073], [4.178, 7.072, 10.891], [4.168, 9.771, 12.404], [6.249, 7.796, 6.367], [5.566, 3.624, 7.322], [2.451, 5.129, 9.587], [6.368, 6.642, 12.406], [0.932, 0.449, 9.966], [2.477, 4.132, 6.841], [10.492, 2.224, 8.017], [6.934, 2.061, 13.722], [4.824, 9.566, 10.918], [2.526, 8.926, 9.903], [4.075, 5.493, 12.91], [5.664, 2.043, 7.635], [4.088, 3.887, 6.694], [4.992, 8.235, 8.694], [1.581, 9.799, 10.935], [6.736, 4.058, 6.274], [1.204, 5.303, 10.621], [9.41, 3.754, 6.091], [3.588, 0.369, 23.538], [8.492, 0.366, 21.273], [2.176, 5.626, 24.023], [10.164, 3.013, 20.316], [2.423, 3.672, 16.172], [8.797, 2.127, 25.503], [8.798, 9.123, 25.504], [0.293, 4.765, 15.027], [1.061, 0.376, 23.738], [6.312, 3.878, 23.738], [0.739, 9.127, 25.55], [6.231, 5.382, 20.059], [10.092, 0.376, 25.13], [2.943, 2.112, 21.781], [2.394, 9.244, 21.921], [2.177, 9.126, 24.024], [8.218, 1.171, 19.459], [8.798, 5.628, 25.505], [7.203, 8.442, 17.632], [8.761, 3.83, 21.357], [7.823, 2.104, 21.996], [5.652, 1.028, 20.569], [2.285, 5.714, 21.946], [7.799, 9.068, 21.864], [3.761, 7.487, 21.417], [2.811, 0.414, 17.798], [8.84, 7.37, 23.546], [3.547, 9.124, 25.496], [8.84, 0.371, 23.547], [0.738, 2.127, 25.551], [1.178, 9.314, 20.261], [4.959, 8.981, 21.496], [6.261, 2.04, 19.056], [6.313, 0.378, 23.738], [3.587, 3.873, 23.54], [1.059, 3.876, 23.735], [4.84, 7.376, 25.125], [7.381, 3.716, 19.846], [7.428, 9.127, 24.031], [2.175, 2.127, 24.023], [9.93, 5.507, 21.347], [5.986, 2.126, 25.551], [4.798, 5.724, 21.456], [7.465, 5.606, 21.841], [6.824, 9.874, 15.085], [4.84, 0.375, 25.124], [10.092, 3.875, 25.129], [10.298, 1.609, 18.924], [10.431, 0.366, 20.799], [1.062, 7.375, 23.737], [6.313, 7.378, 23.74], [3.463, 4.022, 21.38], [4.84, 3.876, 25.124], [5.987, 5.626, 25.552], [5.656, 5.42, 15.575], [1.038, 6.002, 20.269], [5.106, 7.833, 16.295], [7.427, 2.127, 24.03], [3.545, 2.124, 25.494], [3.547, 5.627, 25.495], [0.74, 5.625, 25.55], [10.092, 7.375, 25.129], [3.049, 10.292, 19.683], [8.744, 7.304, 21.388], [3.589, 7.372, 23.538], [2.22, 4.44, 19.816], [9.767, 10.252, 14.716], [8.837, 3.874, 23.547], [7.427, 5.627, 24.032], [5.987, 9.128, 25.551], [4.011, 0.259, 21.424], [7.804, 6.68, 19.575], [0.822, 10.223, 18.407], [4.41, 10.072, 16.863], [6.119, 5.03, 17.884], [8.913, 7.586, 18.203], [4.433, 1.845, 18.041], [7.453, 3.166, 16.51], [0.747, 3.164, 16.002], [6.137, 9.612, 16.671], [2.356, 7.536, 19.895], [3.308, 5.769, 17.306], [3.261, 3.601, 18.169], [9.71, 2.66, 14.629], [0.155, 7.835, 21.168], [4.913, 6.416, 17.349], [9.769, 8.5, 16.82], [4.827, 3.719, 19.858], [1.157, 1.387, 15.851], [7.289, 4.86, 16.025], [10.341, 6.533, 18.625], [0.124, 10.093, 16.242], [8.849, 7.178, 11.696], [5.028, 6.959, 19.083], [8.285, 6.069, 16.884], [9.158, 8.809, 19.472], [8.184, 4.846, 14.382], [9.476, 0.84, 17.079], [1.806, 2.062, 18.437], [10.317, 3.353, 17.487], [8.05, 1.284, 15.284]]}, "structure_after_r2SCAN": {"cell_angstrom": [10.5, 10.5, 31.0], "elements": "O O O Si O O Si O O Si Si Si O O Si Si O Si O Si O Si Si Si O O Si O Si O O O Si Si O O Si O O Si O O Si O O O O O O O O O O Si O Si Si O O Si O O O O O O O O Si O O O O Hf Hf O O O O O O O O Hf Hf O O Hf O O O Hf O O O O Hf Hf O O O O Hf O Hf O O O Hf O Hf Hf O O O O O Hf Hf Hf O O O Hf Hf O O Hf O Hf O O O Hf O Hf O O O O Hf O Hf O O O O W O O W W O O Yb O O W O O O W O W O O O O O O O O Yb", "tags": "01101111001111000100001000001101110101111011110100001100111001111000101021211221222121121211111111222211122221221211122112212211122222112112221111111111111111111111111111111", "positions_angstrom": [[9.99, 1.163, 5.645], [6.648, 1.268, 11.203], [4.374, 8.292, 13.16], [6.334, 0.602, 7.435], [10.121, 8.211, 9.592], [6.98, 0.658, 17.483], [9.771, 4.279, 14.068], [0.341, 9.105, 11.747], [8.33, 4.993, 8.137], [7.31, 4.896, 9.402], [10.466, 1.702, 9.564], [4.105, 8.428, 10.014], [8.265, 9.607, 10.958], [0.418, 2.859, 10.586], [10.016, 8.405, 8.025], [2.273, 7.023, 7.255], [2.165, 5.665, 6.357], [7.533, 6.308, 11.317], [5.89, 4.426, 8.721], [10.462, 2.546, 6.434], [2.137, 4.033, 8.426], [7.879, 7.685, 6.212], [3.763, 4.11, 12.061], [8.198, 4.75, 6.521], [9.816, 9.944, 7.525], [5.176, 10.099, 6.883], [4.969, 8.501, 7.105], [7.59, 0.715, 6.416], [5.926, 1.726, 12.612], [7.04, 6.52, 9.786], [8.616, 7.689, 7.649], [4.882, 2.975, 12.318], [0.877, 4.026, 11.564], [9.485, 8.534, 11.04], [2.608, 6.528, 8.78], [7.773, 4.636, 10.967], [9.007, 10.452, 6.2], [2.222, 3.632, 12.432], [3.686, 4.484, 10.467], [7.654, 0.442, 10.239], [2.628, 10.202, 12.163], [3.49, 7.952, 6.66], [4.759, 6.879, 12.401], [2.072, 9.708, 16.253], [8.917, 1.392, 9.887], [4.986, 0.473, 13.126], [8.546, 9.016, 5.448], [10.137, 4.409, 12.532], [6.987, 0.029, 8.8], [0.841, 7.789, 7.304], [8.214, 6.169, 5.678], [1.482, 3.083, 6.073], [4.191, 7.07, 10.893], [4.195, 9.774, 12.42], [6.249, 7.796, 6.367], [5.566, 3.624, 7.322], [2.475, 5.125, 9.586], [6.38, 6.634, 12.406], [0.955, 0.465, 9.979], [2.477, 4.132, 6.841], [10.492, 2.224, 8.017], [7.009, 2.051, 13.745], [4.84, 9.561, 10.93], [2.54, 8.932, 9.914], [4.091, 5.481, 12.909], [5.664, 2.043, 7.635], [4.088, 3.887, 6.694], [4.992, 8.235, 8.694], [1.599, 9.809, 10.945], [6.736, 4.058, 6.274], [1.239, 5.304, 10.631], [9.41, 3.754, 6.091], [3.89, 0.429, 23.543], [8.767, 0.411, 21.288], [2.477, 5.685, 24.028], [10.454, 3.075, 20.34], [2.666, 3.792, 16.215], [9.098, 2.187, 25.508], [9.1, 9.183, 25.509], [0.484, 4.861, 14.998], [1.362, 0.436, 23.743], [6.613, 3.937, 23.743], [1.04, 9.186, 25.555], [6.494, 5.432, 20.149], [10.394, 0.435, 25.135], [3.231, 2.167, 21.788], [2.664, 9.319, 21.92], [2.478, 9.185, 24.028], [8.502, 1.273, 19.496], [9.099, 5.687, 25.51], [7.296, 8.358, 17.523], [9.05, 3.888, 21.37], [8.14, 2.161, 22.011], [5.951, 1.067, 20.624], [2.54, 5.8, 21.949], [8.086, 9.125, 21.905], [4.049, 7.523, 21.408], [3.078, 0.495, 17.794], [9.142, 7.43, 23.551], [3.848, 9.183, 25.501], [9.142, 0.431, 23.552], [1.04, 2.186, 25.556], [1.485, 9.379, 20.26], [5.208, 9.043, 21.538], [6.522, 2.101, 19.125], [6.614, 0.438, 23.743], [3.889, 3.933, 23.545], [1.361, 3.935, 23.74], [5.142, 7.435, 25.13], [7.645, 3.784, 19.886], [7.73, 9.186, 24.036], [2.476, 2.186, 24.028], [10.183, 5.59, 21.326], [6.288, 2.186, 25.556], [5.059, 5.748, 21.545], [7.742, 5.65, 21.872], [7.056, 9.96, 15.077], [5.141, 0.434, 25.128], [10.394, 3.935, 25.134], [10.554, 1.661, 18.966], [10.693, 0.411, 20.789], [1.363, 7.435, 23.742], [6.615, 7.437, 23.745], [3.713, 4.089, 21.397], [5.142, 3.935, 25.129], [6.288, 5.685, 25.557], [5.893, 5.844, 15.717], [1.289, 6.09, 20.269], [4.958, 8.137, 16.582], [7.728, 2.187, 24.035], [3.847, 2.184, 25.498], [3.849, 5.687, 25.5], [1.042, 5.684, 25.555], [10.394, 7.435, 25.134], [3.363, 10.326, 19.652], [9.006, 7.364, 21.404], [3.891, 7.431, 23.543], [2.483, 4.52, 19.828], [9.937, 10.369, 14.74], [9.139, 3.934, 23.552], [7.729, 5.686, 24.037], [6.288, 9.188, 25.556], [4.288, 0.305, 21.434], [8.013, 6.762, 19.632], [1.079, 10.298, 18.428], [4.615, 10.506, 16.5], [6.322, 5.175, 17.97], [9.072, 7.711, 18.219], [4.707, 1.898, 18.143], [7.513, 3.251, 16.541], [0.976, 3.294, 16.006], [6.253, 9.724, 16.615], [2.614, 7.607, 19.911], [3.546, 5.825, 17.491], [3.542, 3.652, 18.208], [9.824, 2.77, 14.695], [0.388, 7.938, 21.118], [5.101, 6.611, 17.527], [9.942, 8.627, 16.845], [5.1, 3.77, 19.929], [1.343, 1.508, 15.817], [7.454, 4.998, 16.128], [10.552, 6.713, 18.693], [0.334, 10.227, 16.257], [8.864, 7.172, 11.698], [5.223, 7.051, 19.312], [8.614, 6.036, 16.995], [9.243, 8.958, 19.48], [8.334, 4.965, 14.47], [9.703, 0.961, 17.122], [2.068, 2.121, 18.406], [10.554, 3.451, 17.504], [8.209, 1.401, 15.312]]}, "run_times": ["melt and quench of 2 cells with the learned potential PET-MAD, 64 runs (173 atoms): 2,274 to 6,916 s each on 4 vCPUs (AMD EPYC, Intel Xeon).", "r²SCAN relaxation in VASP, 128 runs (173 atoms): 1,358 to 14,206 s each on 16 vCPUs (AMD EPYC, Intel Xeon).", "HSE06 single point in VASP, 4 runs (173 atoms): 2,264 to 3,886 s each on 16 vCPUs (AMD EPYC, Intel Xeon)."]}